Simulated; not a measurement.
{"material": "amorphous Sc₀.₅Si₀.₅O₁.₀₇N₀.₄₆ on AlGaAs₂", "family": "amorphous insulators on silicon, germanium and other cubic channels", "design": {"channel": "AlGaAs2", "host": "Sc", "guest": "Si", "share": 0.5, "nitrogen": 0.3}, "what": "one periodic stack of amorphous Sc₀.₅Si₀.₅O₁.₀₇N₀.₄₆ and AlGaAs₂(001), with two interfaces", "formula": "Al24Ga24Sc29As40N29O70Si29", "method": "A stack is periodic, with two abrupt interfaces on AlGaAs₂(001), and has no native oxide, interlayer, hydrogen or fixed charge. Both of the channel's faces end in Al and Ga. The insulator has just enough extra anions to take the electrons of the faces' cut bonds. The channel is an unstrained, ordered cell of eight atoms, and not a random alloy. The insulator was melted and quenched between the faces by the learned potential PET-MAD, with every mass set to 25 u, under restraints that keep the channel whole, its back bonds free of anions, the anions apart and the film unpolarised. Then r²SCAN relaxed it for up to about eight steps at one k-point, with the channel's inner planes held, and lined up the two sides by the potentials at their atoms. The insulator's edges are medians over 6 cells of the glass alone, which PET-MAD quenched and r²SCAN relaxed. They are from PBE0 with 1/ε∞ of exact exchange, in one snapshot of PET-MAD's zero-point and 300 K vibrations. The channel's edges are HSE06's at r²SCAN's lattice, with the valence edge raised as spin–orbit coupling raises r²SCAN's. The code is our DFT code, but for the channel's lattice and spin–orbit shift and the glass's ε∞, which are VASP's.", "check_against_measurements": {"summary": "This method failed its check, against internal photoemission from one group on 12 channels and photoemission from seven groups on silicon. Between channels, a change in the insulator's conduction edge over the channel's valence edge was 0.68 eV off (root mean square), where 0.5 was allowed and predicting no change gives 0.70. A change of insulator was 0.69 eV off for electrons, against 0.64, and 0.87 for holes, against 0.92. Without silica, both were about twice as far off as predicting no change. Against internal photoemission, the conduction edges of insulators other than silica lay 0.5 eV too low on silicon, on average, and 0.5 eV too high on germanium. Barriers for holes were 0.7 eV too high on average, and Al₂O₃'s and HfO₂'s on silicon 0.9 to 2.3 eV too high. Nine of the alloy channels weren't compared, SiGe among them. The channel's gap, which the barrier for electrons subtracts, is unchecked, as are the density, the permittivity and the bonds.", "properties": {}}, "caveats": ["The potential feels no long-range field, and it sets where the ions near the interface end up, and so the interface's dipole. Melting eight pairs again in r²SCAN moved their mean barriers by up to 0.7 eV, and the standard errors leave that out.", "A stack has a gap if r²SCAN gives it over 0.3 eV at its one k-point. The others are averaged in, and the mean is unsound if they are the majority.", "By our own rule, a cell is partly crystallised if its cations' strongest Bragg peak is over half a perfect crystal's. Glassy ones have 0.15 to 0.4 of it, and some lie between.", "The hybrid's gaps of these glasses can miss those of real films by about 2 eV either way. Silica's is 9.9 eV against a measured 8.9 (Afanas'ev and Stesmans, 2000)."], "this_stack": {"electron_barrier_ev": 1.311, "hole_barrier_ev": 2.575, "r2scan_gap_at_one_k_point_ev": 1.765}, "mean_of_all_stacks": {"electron_barrier_ev": 1.538, "hole_barrier_ev": 2.348, "percent_with_a_gap": 100.0}, "partly_crystallised": false, "strongest_bragg_peak_of_the_cations": 0.143, "mean_atom_of_the_channel_faces": {"bonds_to_insulator_anions": 1.938, "bonds_to_insulator_cations": 0.312, "bonds_along_the_face": 0.0, "share_with_under_four_bonds": 0.125}, "largest_force_left_ev_angstrom": 0.03, "quench_ps": 14.4, "structure_from_learned_potential": {"lattice_angstrom": [[11.347, 0.0, 0.0], [0.0, 11.347, 0.0], [0.0, 0.0, 32.244]], "sites_fractional": [["Al", 0.0004, 0.0514, 0.4637], ["Ga", 0.2499, 0.2622, 0.4339], ["Al", 0.0032, 0.5142, 0.435], ["Ga", 0.2139, 0.7316, 0.4307], ["Al", 0.525, 0.0058, 0.4487], ["Ga", 0.7154, 0.2218, 0.4328], ["Al", 0.5121, 0.5203, 0.4548], ["Ga", 0.6953, 0.7155, 0.4319], ["As", 0.1228, 0.3807, 0.3916], ["As", 0.3798, 0.1188, 0.4005], ["As", 0.1072, 0.8918, 0.3986], ["As", 0.3781, 0.6199, 0.3995], ["As", 0.6112, 0.3847, 0.4008], ["As", 0.8796, 0.1221, 0.3973], ["As", 0.6159, 0.8803, 0.3947], ["As", 0.8614, 0.6286, 0.3947], ["Al", 0.9968, 0.2469, 0.3516], ["Ga", 0.246, 0.9969, 0.3542], ["Al", 0.9983, 0.7571, 0.3534], ["Ga", 0.2549, 0.5024, 0.3511], ["Al", 0.4957, 0.2499, 0.3539], ["Ga", 0.755, 0.0008, 0.3524], ["Al", 0.4941, 0.7471, 0.3522], ["Ga", 0.7443, 0.4953, 0.3523], ["As", 0.1246, 0.125, 0.3079], ["As", 0.3754, 0.375, 0.3079], ["As", 0.1246, 0.625, 0.3079], ["As", 0.3754, 0.875, 0.3079], ["As", 0.6246, 0.125, 0.3079], ["As", 0.8754, 0.375, 0.3079], ["As", 0.6246, 0.625, 0.3079], ["As", 0.8754, 0.875, 0.3079], ["Al", 0.0, 0.0, 0.2639], ["Ga", 0.25, 0.25, 0.2639], ["Al", 0.0, 0.5, 0.2639], ["Ga", 0.25, 0.75, 0.2639], ["Al", 0.5, 0.0, 0.2639], ["Ga", 0.75, 0.25, 0.2639], ["Al", 0.5, 0.5, 0.2639], ["Ga", 0.75, 0.75, 0.2639], ["As", 0.1246, 0.375, 0.22], ["As", 0.3754, 0.125, 0.22], ["As", 0.1246, 0.875, 0.22], ["As", 0.3754, 0.625, 0.22], ["As", 0.6246, 0.375, 0.22], ["As", 0.8754, 0.125, 0.22], ["As", 0.6246, 0.875, 0.22], ["As", 0.8754, 0.625, 0.22], ["Al", 0.0, 0.25, 0.176], ["Ga", 0.25, 0.0, 0.176], ["Al", 0.0, 0.75, 0.176], ["Ga", 0.25, 0.5, 0.176], ["Al", 0.5, 0.25, 0.176], ["Ga", 0.75, 0.0, 0.176], ["Al", 0.5, 0.75, 0.176], ["Ga", 0.75, 0.5, 0.176], ["As", 0.1246, 0.125, 0.132], ["As", 0.3754, 0.375, 0.132], ["As", 0.1246, 0.625, 0.132], ["As", 0.3754, 0.875, 0.132], ["As", 0.6246, 0.125, 0.132], ["As", 0.8754, 0.375, 0.132], ["As", 0.6246, 0.625, 0.132], ["As", 0.8754, 0.875, 0.132], ["Al", 0.9988, 0.9981, 0.0883], ["Ga", 0.2617, 0.2432, 0.0895], ["Al", 0.0047, 0.4953, 0.0883], ["Ga", 0.2496, 0.7497, 0.0878], ["Al", 0.5105, 0.9899, 0.0871], ["Ga", 0.7544, 0.2459, 0.0855], ["Al", 0.5047, 0.4997, 0.0843], ["Ga", 0.7582, 0.7405, 0.0859], ["As", 0.1325, 0.3653, 0.049], ["As", 0.3803, 0.1149, 0.0444], ["As", 0.1192, 0.8732, 0.0449], ["As", 0.3711, 0.6256, 0.0415], ["As", 0.6374, 0.3698, 0.0351], ["As", 0.8901, 0.1253, 0.0415], ["As", 0.6443, 0.868, 0.0412], ["As", 0.891, 0.6148, 0.0386], ["Al", 0.0403, 0.2341, 0.9976], ["Ga", 0.22, 0.0191, 0.9997], ["Al", 0.035, 0.727, 0.9951], ["Ga", 0.2123, 0.5038, 0.9991], ["Al", 0.5297, 0.2084, 0.9982], ["Ga", 0.7635, 0.0134, 0.9949], ["Al", 0.4819, 0.7797, 0.0013], ["Ga", 0.8288, 0.4392, 0.9976], ["O", 0.9125, 0.2542, 0.9014], ["Si", 0.0534, 0.2724, 0.5738], ["O", 0.5579, 0.0011, 0.6799], ["O", 0.6894, 0.767, 0.5582], ["Si", 0.7361, 0.475, 0.6823], ["Sc", 0.7593, 0.6582, 0.8687], ["O", 0.3913, 0.188, 0.544], ["O", 0.3863, 0.6153, 0.7034], ["O", 0.2143, 0.9078, 0.9546], ["Si", 0.9382, 0.3019, 0.4931], ["N", 0.1765, 0.9666, 0.7981], ["Si", 0.0162, 0.4808, 0.8389], ["O", 0.8065, 0.235, 0.4955], ["N", 0.348, 0.6063, 0.7874], ["O", 0.7169, 0.9162, 0.7898], ["Sc", 0.6896, 0.6213, 0.5318], ["N", 0.6323, 0.1029, 0.9739], ["Sc", 0.7206, 0.1059, 0.9071], ["Sc", 0.5158, 0.0715, 0.5356], ["Si", 0.6257, 0.4676, 0.8209], ["N", 0.252, 0.7655, 0.4932], ["Sc", 0.5585, 0.805, 0.9155], ["N", 0.95, 0.3619, 0.8089], ["N", 0.1383, 0.1362, 0.9652], ["Si", 0.1948, 0.0657, 0.6656], ["O", 0.6702, 0.5736, 0.7892], ["Sc", 0.2455, 0.7561, 0.9208], ["O", 0.5199, 0.1947, 0.6363], ["O", 0.47, 0.9131, 0.9702], ["O", 0.0569, 0.8029, 0.5225], ["Sc", 0.4221, 0.5274, 0.9405], ["Sc", 0.0568, 0.9848, 0.7479], ["Si", 0.6997, 0.0518, 0.8054], ["O", 0.4249, 0.7307, 0.5669], ["O", 0.6467, 0.3453, 0.7943], ["O", 0.8446, 0.9386, 0.7184], ["Sc", 0.4219, 0.6752, 0.8464], ["Sc", 0.7318, 0.0818, 0.699], ["N", 0.1461, 0.6052, 0.7358], ["O", 0.1166, 0.8207, 0.8875], ["O", 0.5916, 0.7143, 0.8627], ["O", 0.4906, 0.4878, 0.8365], ["O", 0.0278, 0.2013, 0.476], ["O", 0.4793, 0.6893, 0.9566], ["Sc", 0.3293, 0.4204, 0.8212], ["Si", 0.9432, 0.379, 0.9242], ["N", 0.3359, 0.0139, 0.6494], ["O", 0.0874, 0.5748, 0.5342], ["N", 0.7147, 0.4826, 0.862], ["Sc", 0.4353, 0.9784, 0.8541], ["O", 0.5354, 0.7296, 0.7522], ["Si", 0.1029, 0.4773, 0.7187], ["O", 0.6207, 0.2314, 0.709], ["O", 0.9947, 0.2687, 0.6196], ["N", 0.2634, 0.4136, 0.9513], ["O", 0.3887, 0.3202, 0.7763], ["O", 0.8134, 0.4037, 0.7167], ["N", 0.1521, 0.4984, 0.8173], ["Si", 0.2096, 0.4604, 0.9022], ["Sc", 0.0101, 0.2711, 0.6817], ["O", 0.2906, 0.722, 0.6286], ["O", 0.0192, 0.6966, 0.654], ["Si", 0.4853, 0.0533, 0.6386], ["O", 0.9224, 0.4114, 0.4624], ["Si", 0.6844, 0.4085, 0.906], ["Si", 0.8449, 0.8371, 0.927], ["N", 0.964, 0.3599, 0.9753], ["Sc", 0.3493, 0.8805, 0.5977], ["O", 0.0392, 0.1324, 0.5608], ["N", 0.9752, 0.3598, 0.5404], ["N", 0.8335, 0.9818, 0.9398], ["O", 0.167, 0.7405, 0.8039], ["Si", 0.398, 0.6891, 0.7469], ["O", 0.3918, 0.8164, 0.8899], ["O", 0.4096, 0.1383, 0.732], ["Si", 0.9643, 0.5645, 0.6463], ["O", 0.4536, 0.4534, 0.4977], ["O", 0.9677, 0.2006, 0.7484], ["Si", 0.8187, 0.8582, 0.76], ["Sc", 0.012, 0.7815, 0.8397], ["Sc", 0.2722, 0.2281, 0.9293], ["O", 0.7327, 0.7459, 0.9296], ["Si", 0.7602, 0.0931, 0.5004], ["N", 0.1173, 0.1969, 0.8146], ["O", 0.4834, 0.5863, 0.6325], ["N", 0.2998, 0.5833, 0.8922], ["O", 0.6718, 0.269, 0.9021], ["Sc", 0.3113, 0.282, 0.718], ["O", 0.9636, 0.7991, 0.9538], ["O", 0.5581, 0.076, 0.8126], ["O", 0.9712, 0.5264, 0.5989], ["O", 0.9422, 0.6089, 0.8394], ["O", 0.8702, 0.0091, 0.4892], ["O", 0.3318, 0.5144, 0.5764], ["O", 0.8092, 0.4511, 0.9324], ["Sc", 0.3853, 0.9778, 0.7129], ["Si", 0.1171, 0.6801, 0.5022], ["N", 0.4434, 0.3855, 0.6844], ["N", 0.4665, 0.9382, 0.4958], ["O", 0.2676, 0.3428, 0.8772], ["O", 0.8722, 0.8143, 0.8768], ["Si", 0.5583, 0.2982, 0.6694], ["O", 0.2061, 0.0305, 0.7156], ["O", 0.137, 0.0041, 0.4885], ["O", 0.0636, 0.0504, 0.8704], ["Sc", 0.9403, 0.0878, 0.6148], ["O", 0.768, 0.7312, 0.7442], ["Sc", 0.1844, 0.7299, 0.6894], ["O", 0.5719, 0.4557, 0.9318], ["Si", 0.5173, 0.0354, 0.9483], ["N", 0.0503, 0.449, 0.8929], ["Sc", 0.9547, 0.8668, 0.6651], ["O", 0.8473, 0.5632, 0.5308], ["O", 0.1934, 0.2918, 0.5679], ["O", 0.9401, 0.8644, 0.7866], ["N", 0.5646, 0.9946, 0.9004], ["O", 0.2542, 0.2793, 0.4889], ["N", 0.6234, 0.5584, 0.704], ["N", 0.1398, 0.3497, 0.7403], ["N", 0.0964, 0.6299, 0.4542], ["O", 0.1512, 0.6437, 0.9737], ["N", 0.0335, 0.4594, 0.675], ["O", 0.2948, 0.0828, 0.8636], ["Sc", 0.8081, 0.3073, 0.7661], ["Si", 0.6513, 0.6463, 0.7463], ["Si", 0.4841, 0.5311, 0.6798], ["Si", 0.9669, 0.5089, 0.5497], ["O", 0.8232, 0.5643, 0.6578], ["O", 0.0687, 0.8434, 0.7129], ["Si", 0.1742, 0.8858, 0.5145], ["O", 0.7083, 0.0594, 0.5464], ["O", 0.7874, 0.0935, 0.843], ["O", 0.2418, 0.9478, 0.5539], ["Si", 0.1733, 0.0732, 0.8355], ["Sc", 0.3437, 0.372, 0.5366], ["Si", 0.376, 0.6284, 0.6006], ["Sc", 0.6935, 0.9159, 0.5855], ["Si", 0.26, 0.8484, 0.7882], ["O", 0.6649, 0.3842, 0.6512], ["O", 0.7308, 0.1335, 0.7647], ["Si", 0.0576, 0.2835, 0.7788], ["O", 0.8603, 0.1556, 0.6703], ["O", 0.3835, 0.8463, 0.8141], ["N", 0.6385, 0.1085, 0.4688], ["Si", 0.1972, 0.606, 0.7859], ["N", 0.3103, 0.8121, 0.7382], ["O", 0.1875, 0.2103, 0.6709], ["O", 0.4273, 0.1551, 0.9511], ["Sc", 0.5318, 0.2175, 0.7679], ["Sc", 0.9526, 0.1849, 0.8494], ["N", 0.0698, 0.0027, 0.6464], ["Sc", 0.0667, 0.9645, 0.9269], ["O", 0.8297, 0.9421, 0.6245], ["Sc", 0.2169, 0.1424, 0.5302], ["Sc", 0.4406, 0.7686, 0.5039], ["N", 0.6001, 0.6509, 0.4745], ["N", 0.5151, 0.9758, 0.5948]]}, "structure_after_r2scan": {"lattice_angstrom": [[11.347, 0.0, 0.0], [0.0, 11.347, 0.0], [0.0, 0.0, 32.244]], "sites_fractional": [["Al", 0.999, 0.0526, 0.4638], ["Ga", 0.2484, 0.266, 0.434], ["Al", 0.0036, 0.5156, 0.4357], ["Ga", 0.2158, 0.7326, 0.4312], ["Al", 0.525, 0.0089, 0.4491], ["Ga", 0.7162, 0.2242, 0.4325], ["Al", 0.5095, 0.5229, 0.4546], ["Ga", 0.6959, 0.7182, 0.4314], ["As", 0.1224, 0.3831, 0.3915], ["As", 0.3781, 0.121, 0.4014], ["As", 0.1081, 0.8915, 0.399], ["As", 0.3777, 0.6219, 0.3997], ["As", 0.612, 0.3855, 0.4012], ["As", 0.8802, 0.1244, 0.3978], ["As", 0.616, 0.8827, 0.395], ["As", 0.8623, 0.6297, 0.3951], ["Al", 0.9976, 0.2482, 0.3515], ["Ga", 0.2459, 0.9971, 0.3542], ["Al", 0.999, 0.7571, 0.3534], ["Ga", 0.2559, 0.5034, 0.3511], ["Al", 0.4959, 0.2505, 0.3542], ["Ga", 0.7557, 0.0016, 0.3525], ["Al", 0.495, 0.748, 0.3523], ["Ga", 0.7453, 0.496, 0.3525], ["As", 0.1246, 0.125, 0.3079], ["As", 0.3754, 0.375, 0.3079], ["As", 0.1246, 0.625, 0.3079], ["As", 0.3754, 0.875, 0.3079], ["As", 0.6246, 0.125, 0.3079], ["As", 0.8754, 0.375, 0.3079], ["As", 0.6246, 0.625, 0.3079], ["As", 0.8754, 0.875, 0.3079], ["Al", 0.0, 0.0, 0.2639], ["Ga", 0.25, 0.25, 0.2639], ["Al", 0.0, 0.5, 0.2639], ["Ga", 0.25, 0.75, 0.2639], ["Al", 0.5, 0.0, 0.2639], ["Ga", 0.75, 0.25, 0.2639], ["Al", 0.5, 0.5, 0.2639], ["Ga", 0.75, 0.75, 0.2639], ["As", 0.1246, 0.375, 0.22], ["As", 0.3754, 0.125, 0.22], ["As", 0.1246, 0.875, 0.22], ["As", 0.3754, 0.625, 0.22], ["As", 0.6246, 0.375, 0.22], ["As", 0.8754, 0.125, 0.22], ["As", 0.6246, 0.875, 0.22], ["As", 0.8754, 0.625, 0.22], ["Al", 0.0, 0.25, 0.176], ["Ga", 0.25, 0.0, 0.176], ["Al", 0.0, 0.75, 0.176], ["Ga", 0.25, 0.5, 0.176], ["Al", 0.5, 0.25, 0.176], ["Ga", 0.75, 0.0, 0.176], ["Al", 0.5, 0.75, 0.176], ["Ga", 0.75, 0.5, 0.176], ["As", 0.1246, 0.125, 0.132], ["As", 0.3754, 0.375, 0.132], ["As", 0.1246, 0.625, 0.132], ["As", 0.3754, 0.875, 0.132], ["As", 0.6246, 0.125, 0.132], ["As", 0.8754, 0.375, 0.132], ["As", 0.6246, 0.625, 0.132], ["As", 0.8754, 0.875, 0.132], ["Al", 0.9975, 0.9992, 0.0883], ["Ga", 0.2593, 0.2453, 0.09], ["Al", 0.0027, 0.4969, 0.0883], ["Ga", 0.2483, 0.7506, 0.0881], ["Al", 0.5079, 0.9922, 0.0869], ["Ga", 0.753, 0.247, 0.086], ["Al", 0.5037, 0.4998, 0.0845], ["Ga", 0.7565, 0.7426, 0.0864], ["As", 0.1306, 0.3671, 0.0491], ["As", 0.3759, 0.1176, 0.0444], ["As", 0.1184, 0.8742, 0.0448], ["As", 0.3694, 0.6252, 0.0415], ["As", 0.6351, 0.3716, 0.0355], ["As", 0.8873, 0.1275, 0.0417], ["As", 0.6416, 0.8699, 0.0413], ["As", 0.8882, 0.618, 0.0389], ["Al", 0.0359, 0.2379, 0.9976], ["Ga", 0.2174, 0.022, 0.9996], ["Al", 0.0315, 0.7302, 0.9954], ["Ga", 0.209, 0.5072, 0.9994], ["Al", 0.5248, 0.212, 0.9988], ["Ga", 0.7576, 0.0164, 0.9956], ["Al", 0.478, 0.782, 0.002], ["Ga", 0.8237, 0.4442, 0.9986], ["O", 0.903, 0.2579, 0.902], ["Si", 0.0494, 0.2756, 0.5747], ["O", 0.5489, 0.0063, 0.6814], ["O", 0.6735, 0.7721, 0.5547], ["Si", 0.7278, 0.4808, 0.6828], ["Sc", 0.7526, 0.66, 0.8721], ["O", 0.3859, 0.191, 0.5426], ["O", 0.3776, 0.6179, 0.7052], ["O", 0.2085, 0.9121, 0.9543], ["Si", 0.9385, 0.3032, 0.4938], ["N", 0.1695, 0.9695, 0.7995], ["Si", 0.0074, 0.4834, 0.8398], ["O", 0.8077, 0.2353, 0.497], ["N", 0.3378, 0.6109, 0.7887], ["O", 0.7063, 0.9214, 0.7901], ["Sc", 0.6967, 0.6266, 0.5288], ["N", 0.6259, 0.1061, 0.9746], ["Sc", 0.7132, 0.1107, 0.9084], ["Sc", 0.5119, 0.0757, 0.5362], ["Si", 0.6177, 0.4733, 0.8216], ["N", 0.2557, 0.7679, 0.4934], ["Sc", 0.5513, 0.8094, 0.9166], ["N", 0.9408, 0.3648, 0.8098], ["N", 0.1345, 0.1405, 0.9653], ["Si", 0.1867, 0.0707, 0.6669], ["O", 0.6626, 0.578, 0.7897], ["Sc", 0.2375, 0.7598, 0.9217], ["O", 0.5136, 0.1991, 0.6376], ["O", 0.4642, 0.9163, 0.9714], ["O", 0.0608, 0.8032, 0.5231], ["Sc", 0.4144, 0.5313, 0.9419], ["Sc", 0.0507, 0.9916, 0.75], ["Si", 0.6889, 0.0565, 0.8063], ["O", 0.4169, 0.7369, 0.5693], ["O", 0.6367, 0.3507, 0.795], ["O", 0.834, 0.9443, 0.719], ["Sc", 0.415, 0.6797, 0.8477], ["Sc", 0.7221, 0.0883, 0.6998], ["N", 0.1348, 0.6103, 0.737], ["O", 0.1088, 0.8256, 0.8879], ["O", 0.5858, 0.717, 0.8644], ["O", 0.4828, 0.493, 0.8371], ["O", 0.0291, 0.2015, 0.4779], ["O", 0.4702, 0.6941, 0.9568], ["Sc", 0.3213, 0.4263, 0.8223], ["Si", 0.9355, 0.3823, 0.9251], ["N", 0.3285, 0.0193, 0.6506], ["O", 0.0961, 0.5759, 0.5356], ["N", 0.7067, 0.4856, 0.8627], ["Sc", 0.4255, 0.9818, 0.8558], ["O", 0.5263, 0.7335, 0.7534], ["Si", 0.0915, 0.4825, 0.7198], ["O", 0.6133, 0.2379, 0.7104], ["O", 0.9887, 0.2726, 0.6202], ["N", 0.256, 0.4159, 0.9514], ["O", 0.378, 0.3249, 0.7773], ["O", 0.8052, 0.4114, 0.7175], ["N", 0.1427, 0.5022, 0.8181], ["Si", 0.2021, 0.4635, 0.9026], ["Sc", 0.0007, 0.2747, 0.6823], ["O", 0.2813, 0.7254, 0.6302], ["O", 0.0094, 0.7017, 0.6554], ["Si", 0.4778, 0.0579, 0.6398], ["O", 0.9227, 0.41, 0.462], ["Si", 0.6767, 0.4128, 0.907], ["Si", 0.8383, 0.8415, 0.9284], ["N", 0.9571, 0.3632, 0.976], ["Sc", 0.3416, 0.884, 0.5992], ["O", 0.0321, 0.1362, 0.5616], ["N", 0.9746, 0.365, 0.5409], ["N", 0.8289, 0.9865, 0.9404], ["O", 0.1575, 0.7443, 0.8052], ["Si", 0.3888, 0.6929, 0.7482], ["O", 0.3853, 0.8204, 0.8904], ["O", 0.4011, 0.1449, 0.7321], ["Si", 0.9567, 0.5691, 0.6466], ["O", 0.4492, 0.457, 0.4976], ["O", 0.9549, 0.2077, 0.748], ["Si", 0.8093, 0.8638, 0.7608], ["Sc", 0.0028, 0.7847, 0.8409], ["Sc", 0.2654, 0.2302, 0.9292], ["O", 0.7261, 0.7503, 0.9316], ["Si", 0.7594, 0.0944, 0.5005], ["N", 0.1045, 0.1948, 0.8131], ["O", 0.4749, 0.5914, 0.6342], ["N", 0.2929, 0.5862, 0.8925], ["O", 0.6622, 0.2733, 0.9032], ["Sc", 0.3025, 0.2885, 0.7192], ["O", 0.9578, 0.8027, 0.9546], ["O", 0.5473, 0.0802, 0.8133], ["O", 0.9678, 0.5341, 0.5989], ["O", 0.9337, 0.6116, 0.8407], ["O", 0.8687, 0.0097, 0.4892], ["O", 0.327, 0.5189, 0.5773], ["O", 0.8021, 0.4554, 0.9327], ["Sc", 0.3768, 0.9833, 0.7143], ["Si", 0.1224, 0.681, 0.5028], ["N", 0.436, 0.3902, 0.6855], ["N", 0.469, 0.941, 0.4965], ["O", 0.2585, 0.3467, 0.8768], ["O", 0.8644, 0.8175, 0.8782], ["Si", 0.5505, 0.3034, 0.6706], ["O", 0.1988, 0.0339, 0.7167], ["O", 0.1369, 0.0051, 0.4881], ["O", 0.0541, 0.0558, 0.8713], ["Sc", 0.9313, 0.0922, 0.6148], ["O", 0.7596, 0.7367, 0.7446], ["Sc", 0.1736, 0.7353, 0.6907], ["O", 0.5653, 0.4611, 0.9333], ["Si", 0.5105, 0.0386, 0.9495], ["N", 0.0427, 0.4511, 0.8935], ["Sc", 0.9453, 0.8728, 0.6665], ["O", 0.8577, 0.5752, 0.5283], ["O", 0.1897, 0.2928, 0.5687], ["O", 0.9306, 0.8691, 0.7873], ["N", 0.5571, 0.9982, 0.9013], ["O", 0.2496, 0.2873, 0.4889], ["N", 0.6158, 0.5645, 0.7045], ["N", 0.1282, 0.3543, 0.741], ["N", 0.0993, 0.6293, 0.4552], ["O", 0.1486, 0.6487, 0.9736], ["N", 0.0255, 0.4646, 0.6755], ["O", 0.2844, 0.0877, 0.8648], ["Sc", 0.7972, 0.3136, 0.7666], ["Si", 0.6429, 0.6516, 0.7471], ["Si", 0.4759, 0.5358, 0.6811], ["Si", 0.9716, 0.5147, 0.5496], ["O", 0.8148, 0.5674, 0.6569], ["O", 0.0598, 0.8511, 0.7139], ["Si", 0.1765, 0.8876, 0.5143], ["O", 0.7058, 0.0604, 0.5465], ["O", 0.7764, 0.0965, 0.844], ["O", 0.2412, 0.9516, 0.5538], ["Si", 0.1635, 0.0767, 0.8364], ["Sc", 0.3385, 0.3771, 0.5365], ["Si", 0.3683, 0.6329, 0.6021], ["Sc", 0.6866, 0.9175, 0.5852], ["Si", 0.2517, 0.8512, 0.7897], ["O", 0.6567, 0.3889, 0.652], ["O", 0.7205, 0.1392, 0.7659], ["Si", 0.0461, 0.2873, 0.7791], ["O", 0.8488, 0.1614, 0.6698], ["O", 0.3759, 0.8503, 0.8151], ["N", 0.6394, 0.1112, 0.4684], ["Si", 0.187, 0.6101, 0.7869], ["N", 0.3004, 0.8154, 0.7396], ["O", 0.1799, 0.2149, 0.6726], ["O", 0.4195, 0.1576, 0.952], ["Sc", 0.5222, 0.2229, 0.7688], ["Sc", 0.9419, 0.1877, 0.85], ["N", 0.0602, 0.0101, 0.6479], ["Sc", 0.0592, 0.9684, 0.9275], ["O", 0.8234, 0.9445, 0.6242], ["Sc", 0.2114, 0.148, 0.5291], ["Sc", 0.4465, 0.7722, 0.5063], ["N", 0.5997, 0.6522, 0.4737], ["N", 0.5095, 0.9807, 0.5959]]}, "definitions": "The barrier for holes is the channel's valence edge less the insulator's, and that for electrons is the insulator's conduction edge less the channel's. By our own rule, the glass's valence edge passes over one filled level for every 20 anions, which in oxides usually puts it 0.2 to 0.7 eV under the highest, and with nitrogen can put it further. Its conduction edge passes over up to as many empty levels that are spread over fewer than ten atoms.", "run_times": ["r²SCAN and HSE06 on the channel's crystal in our DFT code (8 atoms): 41 s on 16 vCPUs (AMD EPYC).", "melt, quench and vibrations of the glass with PET-MAD, 6 runs (116 atoms): 2,148 to 4,333 s each on 4 vCPUs (AMD EPYC).", "r²SCAN relaxation of the glass in our DFT code, 6 runs (116 atoms): 137 to 401 s each on 16 vCPUs (AMD EPYC, Intel Xeon).", "levels of the glass in our DFT code, once with HSE06 and twice with dielectric-dependent PBE0, 6 runs (116 atoms): 233 to 393 s each on 16 vCPUs (AMD EPYC, Intel Xeon).", "melt and quench of the insulator on the channel with PET-MAD, 10 runs (245 atoms): 622 to 1,292 s each on 16 vCPUs (AMD EPYC, Intel Xeon).", "r²SCAN relaxation of the stack in our DFT code, 10 runs (245 atoms): 180 to 632 s each on 16 vCPUs (AMD EPYC, Intel Xeon)."]}